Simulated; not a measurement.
{"reaction": "LaCl2(OSiMe3) → LaCl2 + OSiMe3", "what": "Loss of OSiMe3 from dichloro(trimethylsiloxo)lanthanum as a radical, in the gas", "ligands": {"OSiMe3": "trimethylsiloxo"}, "about": "Each species is calculated as one uncharged molecule in vacuum, in its lowest form found, whatever its form in a real solid, liquid or vapour. Molecules are chosen to fill series, and some have never been made.", "series": ["Loss of OSiMe3 from MCl2(OSiMe3) as a radical, in the gas", "Loss of X from LaCl2X as a radical, in the gas", "Loss of OSiMe3 from La(OSiMe3)Z2 as a radical, in the gas"], "method": {"program": "The DFT code, in Gaussian basis sets, with all electrons and scalar relativity (X2C).", "structures": "Shapes, conformers and spins were searched with the learned potential OrbMol-v2. The lowest few of each spin were then relaxed in PBE0-D3(BJ), which also gave the harmonic vibrations. That used x2c-TZVPPall on C and H, and the energies' basis on other atoms.", "energies": "Single points on those structures, each with a search for lower electronic states, in x2c-TZVPPall (quadruple zeta from K on) with added diffuse functions, and with no counterpoise correction. Open shells are unrestricted, and so is a singlet where that lowers it. Each species has the spin that is lowest in ωB97M-V, which is the main method. ωB97M(2) is a double hybrid. Its second-order term can fail badly for a partly filled d shell, above all in the first row.", "CCSD(T)": "On restricted Hartree–Fock orbitals, in x2c-TZVPPall, plus MP2's change on going to x2c-QZVPPall with added diffuse functions. Hf to Hg instead have cc-pwCVTZ-PP and cc-pwCVQZ-PP, with core potentials. The valence is correlated, with any shells just under it, and the rest is frozen. It isn't extrapolated to a complete basis.", "thermal_terms": "An ideal gas at 1 bar, of rigid rotors with PBE0-D3(BJ)'s unscaled harmonic vibrations. The entropy of modes under about 100 cm⁻¹ is damped by Grimme's formula. Only one conformer counts, so entropies and free energies of floppy molecules are rough. All the methods share these terms, and the spin–orbit shift.", "charges_and_bond_orders": "Intrinsic charges and spin populations come from the DFT code's own form of intrinsic atomic orbitals, and bond orders are Wiberg–Mayer indices in similar orbitals.", "spin_orbit_coupling": "Its shift is that of self-consistent two-component PBE0, in a triple-zeta basis with spin–orbit core potentials on heavy atoms. A light degenerate radical has its first-order lowering instead, and a free F, Cl or Br atom has its hydride's shift plus that lowering (an atom's from the DFT code's built-in PBE atom)."}, "check_against_measurements": "This reaction counts as unchecked, as the check had too few cases like it. On 30 measured transition metals' bond enthalpies (nearly all to F, Cl or methyl, and none of them to Zr or Hf), ωB97M-V is off by a mean of 18 kJ/mol (4.8%), and passes the marks that were set beforehand.", "check_of_the_search": "Of 139 random reactions that were searched again, with 2.5 times the effort and other random starts, 0 of 263 species and 2 of 32 saddles came out over 4 kJ/mol lower. The largest fall in a barrier was 41 kJ/mol (13%). The reaction enthalpies moved by a mean of 0.1 kJ/mol (0.04%). That leaves out 1 whose repeat hadn't ended.", "products_less_reactants": {"enthalpy_at_298_K_kJ_per_mol": {"ωB97M-V": 567.0, "PBE0-D3(BJ)": 543.8, "r²SCAN-D4": 539.3, "ωB97M(2)": 562.5, "CCSD(T)": 563.2}, "agreement": "The 5 values agree on its sign. They span 28 kJ/mol, or 5% of ωB97M-V's.", "its_parts_kJ_per_mol": {"ωB97M-V electronic energy": 574.2, "spin–orbit shift": -0.7, "PBE0-D3(BJ) zero-point energy": -5.5, "heating to 298 K": -1.0}, "PBE0-D3(BJ)_entropy_at_298_K_J_per_mol_K": 167, "ωB97M-V_Gibbs_energy_at_1_bar_kJ_per_mol": {"298 K": 517, "500 K": 480, "700 K": 443}, "D3(BJ)_dispersion's_part_of_PBE0's_value_kJ_per_mol": 8.3}, "the_broken_bond_in_PBE0-D3(BJ)": {"ligand": "OSiMe3", "distances_Å": {"La–O": 2.088}, "bond_order": 1.12, "relaxed_force_constant_N_per_m": 259, "ligand's_intrinsic_charge_e": -0.34, "ligand's_Bader_charge_e": -0.66, "electronic_energy_to_part_the_unrelaxed_fragments_kJ_per_mol": 558, "their_relaxation_afterwards_kJ_per_mol": {"the rest": -4, "the ligand": -4}}, "ceilings_on_the_rate": {"method": "A rough ceiling, as no path was searched: the equilibrium constant, times the rate at which the two products would rejoin if every collision of hard spheres 5 Å across did so, and at most kT/h. A barrier to rejoining, a change of spin or the need to line up makes the real rate lower, perhaps by powers of ten. It's the forward rate alone, in the high-pressure limit, so a small molecule at a reactor's pressure can be far slower, and a surface far faster. The rates aren't checked against measurements, and an error of 10 kJ/mol changes one 8-fold at 300 °C. The methods share their entropies, whose error can be tenfold too, and isn't in the spread.", "200 °C": {"log10_of_the_rate_per_s": {"ωB97M-V": -43.9, "PBE0-D3(BJ)": -41.3, "r²SCAN-D4": -40.8, "ωB97M(2)": -43.4, "CCSD(T)": -43.4}, "spread_across_methods_in_powers_of_ten": 3.1, "in_ωB97M-V": {"set_by": "the products' parting", "ΔH_kJ_per_mol": 565, "log10_of_the_prefactor_of_exp(−ΔH/RT)_per_s": 18.5}}, "300 °C": {"log10_of_the_rate_per_s": {"ωB97M-V": -32.9, "PBE0-D3(BJ)": -30.7, "r²SCAN-D4": -30.3, "ωB97M(2)": -32.4, "CCSD(T)": -32.5}, "spread_across_methods_in_powers_of_ten": 2.5, "in_ωB97M-V": {"set_by": "the products' parting", "ΔH_kJ_per_mol": 563, "log10_of_the_prefactor_of_exp(−ΔH/RT)_per_s": 18.5}}, "400 °C": {"log10_of_the_rate_per_s": {"ωB97M-V": -25.1, "PBE0-D3(BJ)": -23.3, "r²SCAN-D4": -23.0, "ωB97M(2)": -24.8, "CCSD(T)": -24.8}, "spread_across_methods_in_powers_of_ten": 2.1, "in_ωB97M-V": {"set_by": "the products' parting", "ΔH_kJ_per_mol": 562, "log10_of_the_prefactor_of_exp(−ΔH/RT)_per_s": 18.5}}}, "species": [{"species": "LaCl2(OSiMe3)", "name": "dichloro(trimethylsiloxo)lanthanum", "formula": "C3H9Cl2LaOSi", "spin": "singlet", "starts_relaxed": {"by the learned potential": 32, "by DFT, until clearly higher": 3}, "in_PBE0-D3(BJ)": {"bonds_to_the_centre": [{"ligand": "Cl", "count": 2, "distances_Å": {"La–Cl": 2.608}, "bond_order": 0.94, "relaxed_force_constant_N_per_m": 144, "ligand's_intrinsic_charge_e": -0.45}, {"ligand": "OSiMe3", "count": 1, "distances_Å": {"La–O": 2.088}, "bond_order": 1.12, "relaxed_force_constant_N_per_m": 259, "ligand's_intrinsic_charge_e": -0.34}], "angles_degrees": {"Cl–La–Cl": [121], "Cl–La–O": [113, 114]}, "centre's_charge_e": {"intrinsic": 1.24, "Bader": 2.13}, "dipole_moment_D": 4.38, "highest_filled_level_eV": -8.17, "orbital_gap_eV": 6.12, "zero_point_energy_kJ_per_mol": 305.1, "entropy_at_298_K_J_per_mol_K": 518, "strongest_harmonic_infrared_bands_[cm⁻¹,km/mol]": [[296, 85], [316, 159], [859, 214], [928, 1086], [1275, 126]], "atoms_Å": "La 0.000 0.000 0.000; Cl -0.284 1.936 1.725; Cl -1.072 -2.342 0.425; C 4.508 -0.669 0.189; Si 3.491 -0.213 -1.310; C 3.616 -1.547 -2.610; C 4.055 1.426 -2.004; O 1.908 -0.077 -0.845; H 4.178 -1.620 0.613; H 5.565 -0.768 -0.070; H 4.426 0.095 0.965; H 3.261 -2.505 -2.223; H 3.018 -1.297 -3.490; H 4.650 -1.681 -2.938; H 3.461 1.710 -2.876; H 3.962 2.219 -1.259; H 5.102 1.381 -2.316"}}, {"species": "LaCl2", "name": "lanthanum dichloride", "formula": "Cl2La", "spin": "doublet", "⟨S²⟩_in_ωB97M-V": 0.751, "starts_relaxed": {"by the learned potential": 8, "by DFT, until clearly higher": 3}, "in_PBE0-D3(BJ)": {"bonds_to_the_centre": [{"ligand": "Cl", "count": 2, "distances_Å": {"La–Cl": 2.543}, "bond_order": 1.11, "relaxed_force_constant_N_per_m": 169, "ligand's_intrinsic_charge_e": -0.36}], "angles_degrees": {"Cl–La–Cl": [116]}, "centre's_charge_e": {"intrinsic": 0.72, "Bader": 1.41}, "centre's_intrinsic_spin_population": 1.02, "dipole_moment_D": 4.86, "highest_filled_level_eV": -4.35, "orbital_gap_eV": 2.19, "zero_point_energy_kJ_per_mol": 4.2, "entropy_at_298_K_J_per_mol_K": 317, "strongest_harmonic_infrared_bands_[cm⁻¹,km/mol]": [[323, 160]], "atoms_Å": "La 0.000 0.000 0.000; Cl -2.368 -0.686 0.623; Cl 1.252 -1.591 -1.539"}}, {"species": "OSiMe3", "name": "trimethylsiloxyl radical", "formula": "C3H9OSi", "smiles": "C[Si](C)(C)[O]", "spin": "doublet", "⟨S²⟩_in_ωB97M-V": 0.754}], "run_times": ["search over shapes, conformers and spins, with the learned potential OrbMol-v2, 3 runs (3 to 17 atoms): 11 to 61 s each on 4 vCPUs (AMD EPYC).", "PBE0-D3(BJ) relaxations and vibrations, in the DFT code (17 atoms): 604 s on 8 vCPUs (AMD EPYC).", "single points in four functionals, with PBE0's charges and bond orders, in the DFT code (17 atoms): 200 s on 8 vCPUs (AMD EPYC).", "PBE0-D3(BJ) relaxations and vibrations, in the DFT code, 2 runs (3 to 14 atoms): 65 to 355 s each on 4 vCPUs (AMD EPYC).", "single points in four functionals, with PBE0's charges and bond orders, in the DFT code, 2 runs (3 to 14 atoms): 90 to 116 s each on 4 vCPUs (AMD EPYC).", "PBE0 single points without and with spin–orbit coupling, in the DFT code (17 atoms): 25 s on 8 vCPUs (AMD EPYC).", "CCSD(T) in a triple-zeta basis, and MP2 in a quadruple-zeta one, in the DFT code (17 atoms): 454 s on 32 vCPUs (AMD EPYC).", "PBE0 single points without and with spin–orbit coupling, in the DFT code, 2 runs (3 to 14 atoms): 23 to 49 s each on 4 vCPUs (AMD EPYC).", "CCSD(T) in a triple-zeta basis, and MP2 in a quadruple-zeta one, in the DFT code (3 atoms): 99 s on 8 vCPUs (AMD EPYC).", "CCSD(T) in a triple-zeta basis, and MP2 in a quadruple-zeta one, in the DFT code (14 atoms): 172 s on 16 vCPUs (AMD EPYC).", "PBE0-D3(BJ) single points of the two unrelaxed fragments, in the DFT code (3 atoms): 30 s on 8 vCPUs (AMD EPYC)."]}